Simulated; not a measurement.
{"material": "amorphous Nb₀.₆Ta₀.₄O₂.₅ on Si", "family": "amorphous insulators on silicon, germanium and other cubic channels", "design": {"channel": "Si", "host": "Nb", "guest": "Ta", "share": 0.4, "nitrogen": 0}, "what": "one cell of amorphous Nb₀.₆Ta₀.₄O₂.₅", "formula": "Nb17Ta11O70", "method": "Quenched from the melt with the learned potential PET-MAD, which also gave the vibrations, and relaxed with its cell in r²SCAN (our DFT code). The gap with vibrations is from one snapshot, so its difference from the gap at rest is noisy. A gap is at Γ. It passes over one filled level for every 20 anions, and up to as many empty ones that are spread over fewer than ten atoms. The number of empty levels that are passed over is 0 in r²SCAN, 0 in HSE06, and in dielectric-dependent PBE0 0 at rest and 3 in the snapshot. So those four gaps may not all end on the same level. With no empty level passed over in each, and the same filled ones, the gaps would be 3.43, 4.45, 5.31 and 5.02 eV. Our DFT code is version 0.2.0, and VASP is version 6.6.1, in our patched build r10. PET-MAD gives forces in two ways, as the gradient of its energy and by a quicker direct prediction, which needn't agree with it. This cell was quenched with the gradient, and the glasses in the method's own check against measurements with the direct forces. The optical permittivity is from r²SCAN in VASP.", "check_against_measurements": {"summary": "This method failed its check, against internal photoemission from one group on 12 channels and photoemission from seven groups on silicon. Between channels, a change in the insulator's conduction edge over the channel's valence edge was 0.68 eV off (root mean square), where 0.5 was allowed and predicting no change gives 0.70. A change of insulator was 0.69 eV off for electrons, against 0.64, and 0.87 for holes, against 0.92. Without silica, both were about twice as far off as predicting no change. Against internal photoemission, the conduction edges of insulators other than silica lay 0.5 eV too low on silicon, on average, and 0.5 eV too high on germanium. Barriers for holes were 0.7 eV too high on average, and Al₂O₃'s and HfO₂'s on silicon 0.9 to 2.3 eV too high. Nine of the alloy channels weren't compared, SiGe among them. The channel's gap, which the barrier for electrons subtracts, is unchecked, as are the density, the permittivity and the bonds.", "properties": {}}, "caveats": ["By our own rule, a cell is partly crystallised if its cations' strongest Bragg peak is over half a perfect crystal's. Glassy ones have 0.15 to 0.4 of it, and some lie between.", "The hybrid's gaps of these glasses can miss those of real films by about 2 eV either way. Silica's is 9.9 eV against a measured 8.9 (Afanas'ev and Stesmans, 2000)."], "quench_ps": 13.8, "partly_crystallised": false, "density_g_cm3": 4.837, "optical_permittivity_zz": 3.828, "gap_ev": {"r2scan": 3.43, "hse06": 4.445, "dielectric_dependent_pbe0": 5.31, "dielectric_dependent_pbe0_with_vibrations": 5.297}, "cations": {"Nb": {"anions_around": 5.294, "median_bond_angstrom": 1.932}, "Ta": {"anions_around": 5.545, "median_bond_angstrom": 1.96}}, "largest_force_left_ev_angstrom": 0.043, "structure_from_learned_potential": {"lattice_angstrom": [[11.749, 0.0, 0.0], [0.0, 11.749, 0.0], [0.0, 0.0, 11.749]], "sites_fractional": [["O", 0.6073, 0.9649, 0.3949], ["O", 0.2838, 0.0874, 0.311], ["O", 0.2333, 0.5342, 0.7401], ["O", 0.5455, 0.9336, 0.1522], ["Ta", 0.6199, 0.5797, 0.259], ["O", 0.0068, 0.1019, 0.5287], ["O", 0.5667, 0.7789, 0.9599], ["Ta", 0.774, 0.5063, 0.0283], ["O", 0.2171, 0.4281, 0.9439], ["O", 0.6844, 0.0043, 0.6151], ["Nb", 0.5906, 0.8557, 0.2814], ["O", 0.0069, 0.747, 0.7674], ["O", 0.4737, 0.5261, 0.3153], ["O", 0.9768, 0.4026, 0.8243], ["O", 0.9682, 0.8094, 0.5234], ["Nb", 0.9052, 0.9145, 0.257], ["Nb", 0.3386, 0.4826, 0.8608], ["Ta", 0.1485, 0.1216, 0.9073], ["O", 0.2071, 0.0532, 0.0355], ["Nb", 0.4322, 0.708, 0.6679], ["O", 0.9189, 0.431, 0.0546], ["O", 0.0916, 0.9379, 0.6489], ["O", 0.3422, 0.7425, 0.0281], ["Nb", 0.1697, 0.5032, 0.594], ["O", 0.9023, 0.2745, 0.6634], ["O", 0.4274, 0.0009, 0.5249], ["O", 0.848, 0.6458, 0.972], ["O", 0.0876, 0.254, 0.976], ["O", 0.5169, 0.7089, 0.1921], ["O", 0.4088, 0.8638, 0.3301], ["O", 0.1988, 0.8939, 0.4616], ["O", 0.7852, 0.7626, 0.6671], ["Nb", 0.9106, 0.6119, 0.3096], ["O", 0.7259, 0.947, 0.0154], ["O", 0.871, 0.5424, 0.6893], ["O", 0.2443, 0.5409, 0.4587], ["O", 0.7549, 0.4759, 0.874], ["O", 0.0116, 0.0468, 0.8853], ["O", 0.078, 0.3765, 0.5717], ["O", 0.8273, 0.1497, 0.9722], ["Ta", 0.0359, 0.9457, 0.4801], ["Nb", 0.3496, 0.2504, 0.6773], ["Nb", 0.2681, 0.9259, 0.3215], ["O", 0.4821, 0.1801, 0.6453], ["O", 0.2857, 0.7821, 0.6858], ["O", 0.263, 0.1799, 0.5449], ["O", 0.7014, 0.3514, 0.0541], ["O", 0.862, 0.6144, 0.4663], ["Nb", 0.1574, 0.8493, 0.7544], ["Ta", 0.9091, 0.6783, 0.6071], ["O", 0.0687, 0.9502, 0.3163], ["O", 0.5745, 0.1275, 0.9847], ["O", 0.4368, 0.6138, 0.5429], ["O", 0.2237, 0.967, 0.8388], ["O", 0.437, 0.6164, 0.7916], ["O", 0.4011, 0.9475, 0.9741], ["O", 0.0905, 0.2541, 0.3838], ["Ta", 0.3977, 0.4745, 0.4469], ["Nb", 0.9878, 0.7115, 0.9268], ["O", 0.9545, 0.8449, 0.0085], ["O", 0.4272, 0.5267, 0.9873], ["O", 0.0238, 0.5212, 0.2973], ["Nb", 0.8184, 0.3973, 0.738], ["O", 0.881, 0.97, 0.4015], ["O", 0.7468, 0.8684, 0.2387], ["O", 0.5929, 0.9535, 0.8274], ["O", 0.7221, 0.3983, 0.6087], ["Nb", 0.5654, 0.9596, 0.9873], ["O", 0.6488, 0.7019, 0.3517], ["O", 0.9555, 0.7569, 0.257], ["O", 0.612, 0.1998, 0.4407], ["O", 0.2303, 0.876, 0.1695], ["O", 0.9126, 0.0163, 0.1356], ["O", 0.8421, 0.2927, 0.4411], ["Ta", 0.0484, 0.4136, 0.9585], ["O", 0.527, 0.3993, 0.5039], ["Nb", 0.2406, 0.2182, 0.3958], ["O", 0.1513, 0.7925, 0.9231], ["Ta", 0.484, 0.6738, 0.0371], ["O", 0.0666, 0.5827, 0.9722], ["O", 0.8207, 0.9343, 0.8192], ["O", 0.7099, 0.2771, 0.8069], ["O", 0.6238, 0.5633, 0.0867], ["O", 0.3333, 0.3416, 0.3627], ["Ta", 0.6988, 0.8915, 0.7239], ["Nb", 0.259, 0.8885, 0.0113], ["Ta", 0.6949, 0.229, 0.9548], ["Nb", 0.6753, 0.3444, 0.464], ["O", 0.3211, 0.3882, 0.5919], ["Nb", 0.5606, 0.0617, 0.5211], ["O", 0.4049, 0.354, 0.8017], ["O", 0.6777, 0.4445, 0.341], ["O", 0.241, 0.1898, 0.7854], ["O", 0.5611, 0.7954, 0.6735], ["Nb", 0.9727, 0.2562, 0.5203], ["O", 0.792, 0.5685, 0.2037], ["Ta", 0.8759, 0.9872, 0.9718], ["O", 0.0681, 0.6212, 0.595]]}, "structure_after_r2scan": {"lattice_angstrom": [[11.601, -0.02, 0.189], [-0.02, 11.712, -0.011], [0.189, -0.011, 11.853]], "sites_fractional": [["O", 0.5721, 0.9507, 0.4167], ["O", 0.2798, 0.0877, 0.2638], ["O", 0.2755, 0.5609, 0.7279], ["O", 0.5299, 0.9357, 0.1596], ["Ta", 0.6037, 0.5879, 0.244], ["O", 0.9973, 0.1059, 0.5492], ["O", 0.5627, 0.7812, 0.9641], ["Ta", 0.7635, 0.5062, 0.0236], ["O", 0.202, 0.4191, 0.8976], ["O", 0.6736, 0.0009, 0.6093], ["Nb", 0.5532, 0.8572, 0.2903], ["O", 0.0119, 0.7486, 0.7585], ["O", 0.4831, 0.5056, 0.3165], ["O", 0.9643, 0.389, 0.8371], ["O", 0.9624, 0.8211, 0.5309], ["Nb", 0.8815, 0.9043, 0.2629], ["Nb", 0.3454, 0.4761, 0.8596], ["Ta", 0.1445, 0.1247, 0.9111], ["O", 0.1994, 0.0478, 0.0309], ["Nb", 0.4392, 0.6846, 0.6863], ["O", 0.9073, 0.4346, 0.0573], ["O", 0.1108, 0.9274, 0.6332], ["O", 0.3339, 0.7386, 0.0254], ["Nb", 0.1873, 0.5126, 0.5977], ["O", 0.9049, 0.287, 0.6615], ["O", 0.4348, 0.1249, 0.4323], ["O", 0.8464, 0.6422, 0.9599], ["O", 0.0869, 0.2533, 0.9931], ["O", 0.5002, 0.7034, 0.18], ["O", 0.3801, 0.858, 0.3314], ["O", 0.2003, 0.0115, 0.4468], ["O", 0.7845, 0.7634, 0.6762], ["Nb", 0.8707, 0.5943, 0.3205], ["O", 0.7229, 0.9357, 0.0199], ["O", 0.8859, 0.5468, 0.7038], ["O", 0.266, 0.5425, 0.4631], ["O", 0.7372, 0.4796, 0.8707], ["O", 0.0058, 0.055, 0.8816], ["O", 0.0982, 0.3809, 0.5854], ["O", 0.825, 0.1417, 0.9902], ["Ta", 0.036, 0.9577, 0.4819], ["Nb", 0.3557, 0.2416, 0.6828], ["Nb", 0.2447, 0.9349, 0.2982], ["O", 0.4856, 0.1544, 0.645], ["O", 0.3061, 0.7835, 0.6795], ["O", 0.2651, 0.1826, 0.5689], ["O", 0.6958, 0.3496, 0.0539], ["O", 0.8593, 0.6156, 0.483], ["Nb", 0.1683, 0.8431, 0.7447], ["Ta", 0.9135, 0.686, 0.6134], ["O", 0.0821, 0.8886, 0.3351], ["O", 0.5732, 0.1221, 0.9919], ["O", 0.4616, 0.589, 0.566], ["O", 0.2172, 0.9653, 0.8345], ["O", 0.4576, 0.6198, 0.8328], ["O", 0.3959, 0.9431, 0.972], ["O", 0.1155, 0.2358, 0.4022], ["Ta", 0.4086, 0.4496, 0.4539], ["Nb", 0.9896, 0.7027, 0.9157], ["O", 0.9625, 0.8403, 0.9879], ["O", 0.394, 0.5102, 0.0035], ["O", 0.9881, 0.5105, 0.2953], ["Nb", 0.8195, 0.4037, 0.7421], ["O", 0.8995, 0.9937, 0.3922], ["O", 0.725, 0.8917, 0.2575], ["O", 0.5889, 0.9603, 0.8304], ["O", 0.7272, 0.4152, 0.6091], ["Nb", 0.5635, 0.953, 0.9904], ["O", 0.627, 0.7101, 0.3412], ["O", 0.9129, 0.7434, 0.2704], ["O", 0.6729, 0.1962, 0.4483], ["O", 0.2115, 0.8744, 0.1535], ["O", 0.9174, 0.9868, 0.1339], ["O", 0.8724, 0.3161, 0.4412], ["Ta", 0.042, 0.4084, 0.9628], ["O", 0.5452, 0.3717, 0.4907], ["Nb", 0.2649, 0.1789, 0.4042], ["O", 0.1619, 0.7756, 0.9041], ["Ta", 0.4715, 0.663, 0.0191], ["O", 0.0669, 0.5767, 0.9717], ["O", 0.8146, 0.9412, 0.819], ["O", 0.721, 0.2714, 0.8135], ["O", 0.6036, 0.5559, 0.073], ["O", 0.3365, 0.3259, 0.3805], ["Ta", 0.6908, 0.8959, 0.7208], ["Nb", 0.251, 0.8843, 0.998], ["Ta", 0.6953, 0.2235, 0.9598], ["Nb", 0.7078, 0.3617, 0.4645], ["O", 0.3379, 0.3855, 0.6012], ["Nb", 0.5659, 0.0911, 0.5044], ["O", 0.422, 0.3512, 0.8023], ["O", 0.7122, 0.4806, 0.3565], ["O", 0.2486, 0.1917, 0.7988], ["O", 0.5578, 0.788, 0.6841], ["Nb", 0.9936, 0.263, 0.526], ["O", 0.7691, 0.5794, 0.1849], ["Ta", 0.8735, 0.981, 0.9669], ["O", 0.0799, 0.6255, 0.5924]]}, "run_times": ["r²SCAN and HSE06 on the channel's crystal in our DFT code (8 atoms): 26 s on 16 vCPUs (Intel Xeon).", "melt and quench of the insulator on the channel with PET-MAD, 10 runs (209 atoms): 807 to 1,215 s each on 16 vCPUs (AMD EPYC).", "r²SCAN relaxation of the stack in our DFT code, 10 runs (209 atoms): 118 to 696 s each on 16 vCPUs (AMD EPYC, Intel Xeon).", "melt, quench and vibrations of the glass with PET-MAD, on its energy's gradient, 6 runs (98 atoms): 3,064 to 4,422 s each on 4 vCPUs (AMD EPYC).", "r²SCAN relaxation of the glass in our DFT code, 6 runs (98 atoms): 240 to 503 s each on 16 vCPUs (AMD EPYC, Intel Xeon).", "levels of the glass in our DFT code, once with HSE06 and twice with dielectric-dependent PBE0, 6 runs (98 atoms): 241 to 470 s each on 16 vCPUs (AMD EPYC, Intel Xeon)."]}